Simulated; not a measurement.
{"formula": "La3Zn2Si4", "space_group": "C2/m", "property": "orbital make-up of the electronic states", "method": {"name": "r²SCAN, with Löwdin's projections of the states", "program": "our DFT code", "known_error": "In our tests on 61 crystals, our DFT code and VASP agreed within 0.05 eV on a centre and 1 point on a share nine times in ten, but another choice of orbitals often changes a share by 10 to 60% of itself, and typically moves a centre by 0.1 eV, or by 0.3 for an early metal's d and 0.7 for a metal's p."}, "notes": ["Our DFT code projects the states on free atoms' orbitals, made orthogonal by Löwdin's method, and our own script averages over energy, so counts and shares are approximate.", "A shell's centre is the mean energy of the middle 80% of its filled states, over all its element's atoms, and its marks are the means around their 10% and 90% points. Its count includes its share of the bonds, so a formally empty shell has one too.", "In our tests against measurement (in arXiv:1505.05245 and arXiv:2007.11150), r²SCAN put the d states of Zn and Cd 1.6 to 3.2 eV too high.", "Energies are from the Fermi level, and states are counted down to −12 eV, or −17 for La 5d, Zn 3d and Si 3p. A shell may have gaps between its marks, so its centre is a mean and needn't be a level. Weight in a distant band can pull a mark far out, and the centre too.", "Densities of states are of both spins, and are converged to about 5%, except beside narrow peaks and in dips. Those at the Fermi level are averaged over about 0.1 eV, so beside a steep edge they take in its tail.", "The rest of the states lies in shells that aren't named, such as most elements' outer s, or in no orbital, as between the atoms. Most metals' empty p shells aren't projected on, so their neighbours' counts and shares take in part of that weight.", "The d shell of La is wide enough to take in part of the neighbours' states, so its weight in the filled states and at the Fermi level can be too high.", "The f shell of La is empty in the free atom, so its count is mixed in from other states, and its weight in the filled states and at the Fermi level depends much on the projection."], "values": {"filled_shells": {"La 5d": {"electrons_per_atom": 2.4, "centre_eV": -2.12, "lower_mark_eV": -7.4, "upper_mark_eV": -0.3}, "La 4f": {"electrons_per_atom": 0.1, "centre_eV": -1.93, "lower_mark_eV": -6.0, "upper_mark_eV": -0.2}, "Zn 3d": {"electrons_per_atom": 9.9, "centre_eV": -7.78, "lower_mark_eV": -8.2, "upper_mark_eV": -7.4}, "Si 3p": {"electrons_per_atom": 3.1, "centre_eV": -3.03, "lower_mark_eV": -6.9, "upper_mark_eV": -1.2}}, "states_at_the_fermi_level_per_eV_per_atom": 0.34, "mean_states_per_eV_per_atom_in_ranges_from_the_fermi_level": {"−1.5 to 0 eV": 0.5, "−0.3 to 0 eV": 0.45, "0 to 0.3 eV": 0.27, "0 to 1.5 eV": 0.48}, "shares_at_the_fermi_level_percent": {"La 5d": 66, "Si 3p": 13, "La 4f": 6, "Zn 3d": 1, "the rest": 14}, "states_at_the_fermi_level_per_eV_per_atom_of_its_element": {"La 5d": 0.67, "La 4f": 0.063, "Zn 3d": 0.009, "Si 3p": 0.096}}, "structure": {"cell": {"a": 11.417, "b": 4.159, "c": 8.411, "beta": 96.94}, "sites": [["La", "2a", 0, 0, 0], ["La", "4i", 0.3347, 0, 0.3297], ["Zn", "4i", 0.3899, 0, 0.7209], ["Si", "4i", 0.0583, 0, 0.3917], ["Si", "4i", 0.2805, 0, 0.9461]], "relaxed_in": "r²SCAN", "starting_structure": "a calculated one from the Alexandria database"}, "ground_state": {"method": "r²SCAN", "program": "our DFT code", "energy_above_hull_meV_per_atom": 0, "magnetic_order": "none"}, "notes_on_the_results": {"notes": ["Within 1.5 eV of the Fermi level the density of states, per eV and atom and averaged over about 0.1 eV, is highest (0.84) at +1.15 eV. Within 1.5 eV of the Fermi level it is lowest (0.17) at +0.40 eV."]}, "run_times": {"this_property": ["Our DFT code, r²SCAN single point with density of states (9 atoms, 405 k-points, 2,312-point k-mesh for the density of states): 34 s on 16 vCPUs (AMD EPYC)."]}}